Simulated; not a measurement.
{"formula": "CaRuBN", "space_group": "P4/nmm", "property": "band gap", "method": {"name": "HSE06, without phonons or spin–orbit coupling", "program": "dft", "known_error": "In our tests HSE06 left no gap in two magnets that are measured to have one of about 1 eV or more."}, "notes": ["The calculation keeps the crystal's symmetry, so it could miss a gap that needs orbitals or charges to order, or atoms to pair.", "Spin–orbit coupling, which is left out, can open a gap in a partly filled 4d or 5d shell.", "An atomic sphere holds only a third to three quarters of a 4d or 5d ion's spin.", "The remaining notes are on the crystal's structure and ground state.", "r²SCAN can give a metal moments that are too large, or that the real one lacks, and can choose the wrong order."], "caution": "Some of these results are doubtful; see the notes after them.", "values": {"band_gap_eV": 0.0, "sizes_of_the_largest_moments_within_atomic_spheres_μB": {"Ru": 1.07}}, "structure": {"origin_choice": 2, "cell": {"a": 3.59, "c": 8.04}, "sites": [["Ca", "2c", 0.25, 0.25, 0.3483], ["Ru", "2a", 0.75, 0.25, 0], ["B", "2c", 0.25, 0.25, 0.819], ["N", "2c", 0.25, 0.25, 0.6483]], "relaxed_in": "r²SCAN", "starting_structure": "a calculated one from the Alexandria database"}, "ground_state": {"method": "r²SCAN", "program": "dft", "energy_above_hull_meV_per_atom": 102, "band_gap_eV": 0.0, "magnetic_order": "ferromagnetic", "kind_of_order_is_decided_in_this_method": false}, "notes_on_the_results": {"notes": ["Neither spin has a gap at the Fermi level in HSE06.", "HSE06's run for the gap ends with other moments than the ground state's: the net moment per formula unit goes from 0.57 to 1.15 μB.", "The remaining notes are on the crystal's structure and ground state.", "The magnetic order is undecided, since the lowest states are too close to rank with confidence.", "The ground state leaves out spin–orbit coupling, which is strong on Ru, and can change or remove the moments, and with them the order and any gap."]}, "run_times": {"this_property": ["HSE06 single point with band energies, 2 runs (8 atoms, 144 k-points, bands at 8 k-points, spin-polarised): 38 to 46 s each on 16 vCPUs.", "PBEsol+U single point, 4 runs (8 atoms, 32 k-points, spin-polarised): 7 to 8 s each on 4 vCPUs (AMD EPYC), summing to 30 s.", "PBEsol+U search for the lowest filling of the orbitals (8 atoms, 32 k-points, spin-polarised, light settings): 25 s on 4 vCPUs (AMD EPYC).", "Together these used 26 vCPU-minutes."]}}